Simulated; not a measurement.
{"material": "Au(111) on TiSi(210) (FeB structure)", "family": "metal films on silicides and a germanide", "design": {"metal": "Au(111)", "substrate": "TiSi(210)"}, "interface": "Au(111) on TiSi(210) (FeB structure)", "metal_structure": "fcc", "model": "A clean film on a clean face, at 0 K. It is strained to a common cell with at least six of its atoms to a layer, and never to a smaller one or a multiple of that, even where the two lattices match, so it usually meets the face at many different sites. The work of adhesion is the work to part them, or twice the metal's surface energy if that is less. The contact angle follows from it by the Young–Dupré equation.", "method": "r²SCAN+rVV10 with PAW at 450 eV, in the DFT code. The learned potential PET-MAD searched for the face's reconstruction and the film's placing, and DFT relaxed the lowest that it found, with the ceramic's lower half held and the film's outer layers rigid. There is no dipole correction. Each material's crystal and surface energy, and an insulator's band edges, were calculated once beforehand, and aren't among this design's timed runs.", "check_against_measurements": {"summary": "No measurement of wetting was found for these crystals, so the values are unchecked. On insulating oxides and halides, the same method's changes were 0.73 J/m² off, against 0.84 for predicting none.", "properties": {}}, "work_of_adhesion_J_per_m2": 2.25, "work_to_part_J_per_m2": 2.25, "work_to_part_before_sides_relax_J_per_m2": 2.48, "work_to_part_by_PET_MAD_J_per_m2": 1.71, "given_back_as_sides_relax_J_per_m2": {"film": 0.15, "ceramic": 0.09}, "contact_angle_degrees": 33, "metal_surface_energy_J_per_m2": 1.22, "ceramic_surface_energy_mean_of_both_faces_J_per_m2": 1.82, "first_layer_above_highest_ceramic_atom_angstrom": 1.98, "first_layer_to_nearest_ceramic_atom": {"Au–Si": {"least_angstrom": 2.39, "mean_angstrom": 2.69, "film_atoms": 14, "film_atoms_near_the_least": 8, "near_means_within_angstrom": 0.35}, "Au–Ti": {"least_angstrom": 2.7, "mean_angstrom": 2.91, "film_atoms": 14, "film_atoms_near_the_least": 11, "near_means_within_angstrom": 0.35}}, "in_the_top_angstrom_of_a_cell_of_the_bare_face": "4 Si and 4 Ti", "area_angstrom2": 97.0, "film_principal_strains": [-0.008, -0.0407], "angle_as_laid_between_film_shortest_in_plane_bond_and_face_shortest_repeat_degrees": 29.2, "k_mesh": [5, 2, 1], "crystals": ["TiSi is indexed in Pnma, with a = 6.490 Å, b = 3.627 Å, c = 4.982 Å, as DFT relaxed it. It started from the Materials Project's entry mp-7092, which PET-MAD relaxed first."], "structure_relaxed_by_PET_MAD": {"cell_angstrom": [[0.0, 4.982, 0.0], [-19.469, 0.0, 0.0], [0.0, 0.0, 28.766]], "elements": ["Si", "Si", "Si", "Si", "Ti", "Ti", "Ti", "Ti", "Ti", "Ti", "Ti", "Ti", "Si", "Si", "Si", "Si", "Si", "Si", "Si", "Si", "Ti", "Ti", "Ti", "Ti", "Ti", "Ti", "Ti", "Ti", "Si", "Si", "Si", "Si", "Si", "Si", "Si", "Si", "Ti", "Ti", "Ti", "Ti", "Ti", "Ti", "Ti", "Ti", "Si", "Si", "Si", "Si", "Si", "Si", "Si", "Si", "Ti", "Ti", "Ti", "Ti", "Ti", "Ti", "Ti", "Ti", "Si", "Si", "Si", "Si", "Au", "Au", "Au", "Au", "Au", "Au", "Au", "Au", "Au", "Au", "Au", "Au", "Au", "Au", "Au", "Au", "Au", "Au", "Au", "Au", "Au", "Au", "Au", "Au", "Au", "Au", "Au", "Au", "Au", "Au", "Au", "Au", "Au", "Au", "Au", "Au", "Au", "Au", "Au", "Au", "Au", "Au", "Au", "Au", "Au", "Au", "Au", "Au", "Au", "Au", "Au", "Au", "Au", "Au", "Au", "Au"], "positions_angstrom": [[-8.055, 0.749, 5.5], [-17.789, 0.749, 5.5], [-3.188, 1.74, 5.5], [-12.922, 1.74, 5.5], [-5.55, 0.601, 5.908], [-15.284, 0.601, 5.908], [-0.683, 1.888, 5.908], [-10.418, 1.888, 5.908], [-7.527, 3.137, 6.324], [-17.261, 3.137, 6.324], [-2.659, 4.334, 6.324], [-12.394, 4.334, 6.324], [-0.09, 4.316, 6.177], [-9.824, 4.316, 6.177], [-4.957, 3.154, 6.176], [-14.692, 3.154, 6.176], [-1.02, 0.675, 8.049], [-10.755, 0.675, 8.049], [-5.888, 1.815, 8.049], [-15.622, 1.815, 8.049], [-3.328, 1.853, 8.169], [-13.062, 1.853, 8.169], [-8.194, 0.637, 8.169], [-17.929, 0.637, 8.169], [-0.454, 3.131, 8.676], [-10.189, 3.131, 8.676], [-5.322, 4.342, 8.676], [-15.056, 4.342, 8.676], [-2.758, 4.26, 8.822], [-12.492, 4.26, 8.822], [-7.625, 3.213, 8.822], [-17.359, 3.213, 8.822], [-8.543, 1.753, 10.456], [-18.285, 1.729, 10.418], [-3.672, 0.759, 10.489], [-13.414, 0.737, 10.469], [-5.988, 1.89, 10.645], [-15.731, 1.836, 10.626], [-1.12, 0.612, 10.643], [-10.853, 0.625, 10.593], [-3.09, 3.158, 11.181], [-12.827, 3.136, 11.15], [-7.952, 4.345, 11.145], [-17.683, 4.315, 11.122], [-5.406, 4.329, 11.259], [-15.133, 4.268, 11.209], [-0.523, 3.165, 11.252], [-10.258, 3.213, 11.217], [-1.434, 1.783, 13.016], [-11.235, 1.794, 12.83], [-6.364, 0.74, 13.042], [-16.028, 0.61, 13.023], [-8.678, 1.871, 12.976], [-18.294, 1.784, 12.9], [-3.795, 0.678, 13.075], [-13.498, 0.575, 13.048], [-5.78, 3.181, 13.472], [-15.46, 3.032, 13.365], [-0.776, 4.344, 13.49], [-10.68, 4.368, 13.437], [-3.185, 3.229, 13.812], [-12.976, 3.136, 13.781], [-8.178, 4.305, 13.785], [-17.751, 4.157, 13.726], [-19.682, 6.869, 15.301], [-18.305, 4.5, 16.056], [-22.393, 6.723, 15.873], [-21.049, 4.294, 16.06], [-25.131, 6.681, 15.807], [-23.794, 4.253, 15.795], [-27.865, 6.715, 15.836], [-26.506, 4.172, 15.974], [-30.54, 6.858, 15.268], [-29.288, 4.302, 16.034], [-33.517, 6.947, 15.714], [-32.043, 4.504, 15.807], [-36.358, 7.001, 15.616], [-34.893, 4.495, 15.76], [-19.582, 3.522, 18.422], [-18.179, 6.08, 18.365], [-22.387, 3.477, 18.436], [-20.965, 6.022, 18.363], [-25.148, 3.46, 18.381], [-23.761, 5.949, 18.369], [-27.943, 3.48, 18.456], [-26.546, 5.962, 18.389], [-30.74, 3.515, 18.355], [-29.347, 6.016, 18.366], [-33.496, 3.567, 18.309], [-32.109, 6.049, 18.252], [-36.258, 3.571, 18.346], [-34.877, 6.073, 18.261], [-19.591, 5.17, 20.899], [-18.201, 2.679, 20.899], [-22.372, 5.17, 20.899], [-20.982, 2.679, 20.899], [-25.154, 5.17, 20.899], [-23.763, 2.679, 20.899], [-27.935, 5.17, 20.899], [-26.544, 2.679, 20.899], [-30.716, 5.17, 20.899], [-29.326, 2.679, 20.899], [-33.498, 5.17, 20.899], [-32.107, 2.679, 20.899], [-36.279, 5.17, 20.899], [-34.888, 2.679, 20.899], [-19.591, 6.831, 23.266], [-18.201, 4.34, 23.266], [-22.373, 6.831, 23.266], [-20.982, 4.34, 23.266], [-25.154, 6.831, 23.266], [-23.763, 4.34, 23.266], [-27.935, 6.831, 23.266], [-26.544, 4.34, 23.266], [-30.716, 6.831, 23.266], [-29.326, 4.34, 23.266], [-33.498, 6.831, 23.266], [-32.107, 4.34, 23.266], [-36.279, 6.831, 23.266], [-34.888, 4.34, 23.266]]}, "structure_relaxed_by_DFT": {"cell_angstrom": [[0.0, 4.982, 0.0], [-19.469, 0.0, 0.0], [0.0, 0.0, 28.766]], "elements": ["Si", "Si", "Si", "Si", "Ti", "Ti", "Ti", "Ti", "Ti", "Ti", "Ti", "Ti", "Si", "Si", "Si", "Si", "Si", "Si", "Si", "Si", "Ti", "Ti", "Ti", "Ti", "Ti", "Ti", "Ti", "Ti", "Si", "Si", "Si", "Si", "Si", "Si", "Si", "Si", "Ti", "Ti", "Ti", "Ti", "Ti", "Ti", "Ti", "Ti", "Si", "Si", "Si", "Si", "Si", "Si", "Si", "Si", "Ti", "Ti", "Ti", "Ti", "Ti", "Ti", "Ti", "Ti", "Si", "Si", "Si", "Si", "Au", "Au", "Au", "Au", "Au", "Au", "Au", "Au", "Au", "Au", "Au", "Au", "Au", "Au", "Au", "Au", "Au", "Au", "Au", "Au", "Au", "Au", "Au", "Au", "Au", "Au", "Au", "Au", "Au", "Au", "Au", "Au", "Au", "Au", "Au", "Au", "Au", "Au", "Au", "Au", "Au", "Au", "Au", "Au", "Au", "Au", "Au", "Au", "Au", "Au", "Au", "Au", "Au", "Au", "Au", "Au"], "positions_angstrom": [[-8.055, 0.749, 5.5], [-17.789, 0.749, 5.5], [-3.188, 1.74, 5.5], [-12.922, 1.74, 5.5], [-5.55, 0.601, 5.908], [-15.284, 0.601, 5.908], [-0.683, 1.888, 5.908], [-10.418, 1.888, 5.908], [-7.527, 3.137, 6.324], [-17.261, 3.137, 6.324], [-2.659, 4.334, 6.324], [-12.394, 4.334, 6.324], [-0.09, 4.316, 6.177], [-9.824, 4.316, 6.177], [-4.957, 3.154, 6.176], [-14.692, 3.154, 6.176], [-1.02, 0.675, 8.049], [-10.755, 0.675, 8.049], [-5.888, 1.815, 8.049], [-15.622, 1.815, 8.049], [-3.328, 1.853, 8.169], [-13.062, 1.853, 8.169], [-8.194, 0.637, 8.169], [-17.929, 0.637, 8.169], [-0.454, 3.131, 8.676], [-10.189, 3.131, 8.676], [-5.322, 4.342, 8.676], [-15.056, 4.342, 8.676], [-2.758, 4.26, 8.822], [-12.492, 4.26, 8.822], [-7.625, 3.213, 8.822], [-17.359, 3.213, 8.822], [-8.564, 1.77, 10.455], [-18.302, 1.742, 10.422], [-3.694, 0.753, 10.466], [-13.438, 0.725, 10.459], [-6.001, 1.897, 10.635], [-15.74, 1.834, 10.629], [-1.136, 0.616, 10.646], [-10.879, 0.636, 10.612], [-3.128, 3.151, 11.158], [-12.861, 3.12, 11.14], [-7.99, 4.361, 11.12], [-17.719, 4.327, 11.105], [-5.437, 4.338, 11.251], [-15.163, 4.269, 11.226], [-0.553, 3.163, 11.252], [-10.294, 3.213, 11.219], [-1.476, 1.79, 13.011], [-11.258, 1.807, 12.867], [-6.378, 0.77, 12.999], [-16.072, 0.619, 13.028], [-8.694, 1.913, 12.986], [-18.349, 1.771, 12.917], [-3.817, 0.676, 13.028], [-13.541, 0.598, 13.022], [-5.786, 3.201, 13.463], [-15.494, 3.042, 13.396], [-0.837, 4.352, 13.48], [-10.691, 4.376, 13.434], [-3.209, 3.239, 13.79], [-13.008, 3.167, 13.763], [-8.17, 4.358, 13.781], [-17.791, 4.136, 13.697], [-19.742, 6.883, 15.313], [-18.348, 4.563, 15.98], [-22.46, 6.673, 15.807], [-21.089, 4.26, 16.059], [-25.208, 6.58, 15.728], [-23.835, 4.178, 15.784], [-27.944, 6.645, 15.856], [-26.556, 4.065, 15.967], [-30.607, 6.862, 15.326], [-29.317, 4.26, 16.005], [-33.556, 7.0, 15.716], [-32.086, 4.536, 15.786], [-36.417, 7.072, 15.663], [-34.945, 4.565, 15.771], [-19.594, 3.562, 18.36], [-18.194, 6.122, 18.302], [-22.406, 3.478, 18.397], [-20.975, 6.057, 18.277], [-25.161, 3.44, 18.322], [-23.771, 5.936, 18.289], [-27.965, 3.491, 18.42], [-26.564, 5.953, 18.327], [-30.771, 3.542, 18.304], [-29.376, 6.034, 18.316], [-33.516, 3.616, 18.276], [-32.136, 6.089, 18.183], [-36.277, 3.626, 18.282], [-34.899, 6.128, 18.221], [-19.587, 5.163, 20.756], [-18.196, 2.672, 20.756], [-22.368, 5.163, 20.756], [-20.978, 2.672, 20.756], [-25.149, 5.163, 20.756], [-23.759, 2.672, 20.756], [-27.931, 5.163, 20.756], [-26.54, 2.672, 20.756], [-30.712, 5.163, 20.756], [-29.321, 2.672, 20.756], [-33.493, 5.163, 20.756], [-32.102, 2.672, 20.756], [-36.274, 5.163, 20.756], [-34.884, 2.672, 20.756], [-19.587, 6.824, 23.124], [-18.196, 4.333, 23.124], [-22.368, 6.824, 23.124], [-20.978, 4.333, 23.124], [-25.149, 6.824, 23.124], [-23.759, 4.333, 23.124], [-27.931, 6.824, 23.124], [-26.54, 4.333, 23.124], [-30.712, 6.824, 23.124], [-29.321, 4.333, 23.124], [-33.493, 6.824, 23.124], [-32.102, 4.333, 23.124], [-36.274, 6.824, 23.124], [-34.884, 4.333, 23.124]]}, "run_times": ["search of a film's placings with PET-MAD (120 atoms): 64 s on 16 vCPUs (AMD EPYC).", "r²SCAN+rVV10 relaxation of a slab, 5 runs (56 to 120 atoms): 64 to 533 s each on 16 vCPUs (AMD EPYC, Intel Xeon)."]}